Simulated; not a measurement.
{"material": "amorphous B₅₈Ge₁₈Si₁₈Zn₆ oxide", "nominal_atomic_percent": {"B": 21.89, "Ge": 6.79, "O": 62.26, "Si": 6.79, "Zn": 2.26}, "how_its_cells_were_made": "The learned potential PET-MAD-S 1.6 cooled 6 melts of about 100 atoms (starting temperature 2900 to 3400 K) at 81 to 93 K/ps, with its pressure corrected to DFT's, to 45% of their starting temperature, and then to 300 K in a few ps. VASP, in r²SCAN+rVV10 without spin, then relaxed each glass's atoms and volume at 0 K. Springs kept the hot anions from pairing. So fast a quench leaves more disorder than a real glass has, and the composition may really crystallise or unmix.", "cell": "Number 2 of 6. One cell's values scatter about the glass's.", "atoms_in_the_cell": {"B": 22, "Ge": 7, "O": 63, "Si": 7, "Zn": 2}, "structure": {"method": "A learned potential's quench, last relaxed in r²SCAN+rVV10 by our DFT code.", "cubic_cell_side_angstrom": 11.1, "positions_angstrom": {"B": [[7.32, 8.79, 1.26], [4.01, 9.59, 2.59], [6.51, 10.92, 0.51], [9.82, 5.8, 4.58], [6.93, 3.26, 3.75], [5.05, 3.23, 10.6], [6.21, 7.15, 7.95], [9.77, 9.66, 9.77], [10.62, 4.87, 9.84], [3.62, 10.54, 7.92], [4.13, 1.23, 9.55], [0.05, 0.19, 0.05], [10.84, 10.05, 3.68], [2.88, 4.01, 6.56], [1.0, 4.43, 8.01], [10.84, 1.37, 4.31], [9.94, 3.55, 7.15], [8.58, 9.89, 4.72], [6.89, 7.1, 1.81], [0.86, 4.1, 1.72], [5.4, 9.27, 6.98], [8.82, 2.4, 5.18]], "Ge": [[2.81, 10.56, 0.23], [3.07, 7.45, 4.01], [1.97, 8.67, 6.88], [2.35, 7.67, 9.79], [8.4, 5.9, 6.93], [5.09, 5.32, 3.06], [10.49, 7.37, 10.96]], "O": [[5.1, 2.16, 9.75], [5.69, 10.51, 10.64], [2.52, 7.5, 8.07], [6.1, 8.04, 1.09], [9.19, 4.56, 7.69], [8.11, 7.79, 1.84], [3.25, 9.1, 10.39], [3.71, 10.6, 1.72], [6.79, 5.96, 7.5], [5.02, 9.73, 3.49], [0.51, 5.27, 8.98], [9.32, 7.3, 7.45], [7.45, 3.03, 2.54], [2.94, 8.4, 5.46], [4.02, 0.67, 8.31], [4.04, 3.37, 6.63], [0.27, 8.67, 6.5], [8.59, 2.43, 0.36], [2.37, 10.3, 7.45], [7.6, 2.99, 4.92], [1.42, 4.1, 2.94], [0.62, 2.34, 4.65], [7.51, 10.08, 1.06], [3.88, 5.16, 1.85], [1.09, 10.46, 0.41], [10.65, 3.72, 1.56], [10.44, 3.53, 10.03], [6.59, 5.96, 2.41], [8.59, 5.78, 5.2], [6.45, 1.06, 1.07], [5.5, 1.12, 4.34], [6.11, 3.53, 0.33], [9.39, 2.55, 6.41], [7.36, 10.32, 4.35], [5.36, 10.23, 6.03], [4.4, 6.35, 4.28], [0.29, 0.16, 3.96], [6.2, 8.17, 6.98], [9.51, 9.82, 3.74], [9.91, 5.78, 10.56], [10.1, 6.88, 3.81], [1.56, 6.69, 3.62], [4.53, 9.49, 8.03], [9.47, 1.59, 4.28], [8.89, 9.52, 6.01], [10.69, 4.76, 4.79], [10.12, 10.81, 10.41], [0.56, 9.04, 3.28], [2.31, 4.5, 7.71], [0.2, 3.52, 7.35], [9.8, 9.68, 8.42], [3.05, 6.44, 10.77], [3.92, 3.98, 10.6], [3.2, 0.94, 10.53], [0.01, 1.48, 0.47], [5.67, 3.88, 3.9], [9.31, 8.57, 10.51], [5.77, 7.24, 9.19], [0.67, 8.01, 9.97], [1.6, 4.49, 0.63], [0.08, 7.2, 1.44], [3.31, 8.42, 2.57], [2.22, 4.28, 5.36]], "Si": [[0.94, 3.9, 4.47], [3.13, 5.02, 0.42], [10.15, 2.78, 0.33], [9.84, 8.78, 7.08], [7.14, 2.5, 1.05], [0.27, 7.47, 3.01], [5.81, 10.68, 4.54]], "Zn": [[5.35, 8.8, 10.05], [4.81, 2.4, 5.38]]}}, "density": {"method": "The volume that VASP's r²SCAN+rVV10 gave after the learned potential's quench.", "known_error": "It was 4% from the measured density (root mean square) in 45 oxide glasses and dense films.", "g_per_cm3": 2.53}, "thermal_conductivity": {"method": "Calculated by the harmonic theory of Allen and Feldman, in r²SCAN+rVV10 without spin, by our plane-wave PAW DFT code. That relaxed the cell's atoms again at its volume, to 0.003 eV/Å, and found its force constants by perturbation theory, at 500 eV and Γ. They were interpolated to 4×4×4 wavevectors, with the long-ranged forces of the Born charges. A mode's diffusivity sums its couplings to the others by the heat flux, and we gave that sum's delta function a Gaussian's standard deviation of 1.7 meV, which is four spacings of the lower half of the modes. The modes have Bose–Einstein statistics, and the structure is frozen at every temperature. Anharmonicity, the long free paths of sound waves, any electrons' heat and a film's interfaces are left out.", "known_error": "It usually reads low, and it failed its check on films. For about 55 bulk oxide glasses at room temperature, it gave a median 0.8 of the measured value, and 0.65 to 1.1 for eight in ten. About a quarter of those were measured as diffusivities, which we multiplied by our own heat capacities. For 19 oxide and nitride films the median was 0.8 too, but that range was 0.5 to 1.6, and it predicted the changes between one laboratory's films no better than assuming none. In–Zn and In–Ga–Zn oxides read 0.45 to 0.75, and no oxide of Hf or Zr could be checked. Other temperatures are nearly unchecked, and the cold values can be much lower still, as Si₃N₄'s was at 100 K.", "at_300_k_w_per_m_k": 0.561, "along_x_y_and_z_at_300_k_w_per_m_k": [0.567, 0.601, 0.517], "by_temperature_w_per_m_k": {"100 K": 0.325, "150 K": 0.417, "200 K": 0.479, "250 K": 0.525, "300 K": 0.561, "400 K": 0.618, "500 K": 0.659, "600 K": 0.689}}, "dielectric_response": {"method": "Perturbation theory in r²SCAN+rVV10 by our DFT code, on a shifted 2×2×2 mesh, with the ions' part from the harmonic modes at Γ. One soft mode can dominate that part in a cell.", "known_error": "These weren't themselves checked against measurements. In 356 oxide cells both constants were a median 2% above those of a method in VASP, whose static constant erred by about 25% against measured oxides. That one was 1.6 to 1.8 times too high for five of nine films with much La or Zr, and only 0.4 to 0.6 of the four highest measured constants, those of Nb₂O₅, SrTa₂O₆, LaLuO₃ and a bismuth borate.", "electronic_dielectric_constant": 2.32, "static_dielectric_constant": 4.43, "mean_born_charges_e": {"B": 2.22, "Ge": 3.27, "O": -1.58, "Si": 3.45, "Zn": 1.87}}, "run_times": ["r²SCAN+rVV10 relaxation, perturbation theory with a field and Allen–Feldman sums in our DFT code (101 atoms): 499 s on 16 vCPUs (AMD EPYC)."]}